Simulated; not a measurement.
{"formula": "Ge2WF8", "space_group": "P-1", "property": "electronic permittivity and Born charges", "method": {"name": "HSE06 perturbation theory, with the ions held, on the structure from r²SCAN+U+rVV10 (U = 3 eV on W), in its magnetic order", "program": "dft", "known_error": "In our tests of HSE06 on 15 magnetic insulators, beside four in which it gave no value or didn't finish, the electronic permittivity was typically 6% from the measured one, and no crystal's mean error was much over 10%, except in two compounds of Eu, whose values were 20 and 51% too high, but no tested crystal was made of layers or chains or had a moment on a 4d or 5d metal."}, "notes": ["The indices and the reflectance, at normal incidence, hold well below the gap and above the vibrations, and the polarisability is by Clausius and Mossotti's relation. A single permittivity is a mean over directions, and the single index and the reflectance follow from the mean electronic permittivity. The principal indices are listed lowest first, and the birefringence is their spread.", "Tensors have x along a and y in the plane of a and b, and a Born tensor is that of the atom at its site's listed position, with a row for each direction of the field. An element's sites are numbered in the structure's order.", "The structure's stability wasn't tested in HSE06.", "The values leave out spin–orbit coupling.", "The remaining notes are on the crystal's structure and ground state.", "The magnetic orders were compared without spin–orbit coupling, which is strong on W, and can change which is lowest.", "r²SCAN+U+rVV10 can choose the wrong magnetic order, or give one to a crystal that really has none.", "With a U, an order of the d orbitals can distort a crystal far more than it really does."], "caution": "The crystal's structure or ground state is in some doubt; see the notes after the results.", "structure": {"cell": {"a": 4.687, "b": 5.586, "c": 7.011, "alpha": 107.67, "beta": 103.78, "gamma": 100.91}, "sites": [["Ge", "2i", 0.1662, 0.6741, 0.3876], ["W", "1a", 0, 0, 0], ["F", "2i", 0.0533, 0.634, 0.8652], ["F", "2i", 0.1185, 0.1458, 0.7975], ["F", "2i", 0.1784, 0.3698, 0.522], ["F", "2i", 0.413, 0.1309, 0.1877]], "relaxed_in": "r²SCAN+U+rVV10 (U = 3 eV on W)", "starting_structure": "a calculated one from the Alexandria database"}, "values": {"electronic_permittivity": 2.69, "refractive_index": 1.64, "principal_refractive_indices": [1.572, 1.655, 1.689], "birefringence": 0.116, "reflectance_below_the_gap": 0.059, "electronic_polarisability_Å3_per_formula_unit": 14.0, "electronic_permittivity_tensor": [[2.48, 0, 0.06], [0, 2.8, -0.06], [0.06, -0.06, 2.78]], "born_charges_e": [{"site": "Ge", "mean": 2.82, "tensor": [[2.45, 0.17, 0.04], [0.14, 3.09, -0.17], [0.16, -0.39, 2.93]]}, {"site": "W", "mean": 4.48, "tensor": [[3.89, 0.09, 0.5], [0.31, 4.57, -0.66], [0.19, -0.12, 4.97]]}, {"site": "F1", "mean": -1.26, "tensor": [[-0.51, 0.26, 0.18], [0.17, -1.65, -1.04], [0.06, -1.16, -1.64]]}, {"site": "F2", "mean": -1.35, "tensor": [[-0.83, 0.06, -0.04], [0.08, -1.65, 1.12], [-0.03, 1.05, -1.56]]}, {"site": "F3", "mean": -1.29, "tensor": [[-1.63, -0.38, 0.3], [-0.42, -1.45, 0.44], [0.51, 0.62, -0.78]]}, {"site": "F4", "mean": -1.16, "tensor": [[-1.43, -0.15, -0.73], [-0.12, -0.62, -0.01], [-0.8, -0.06, -1.43]]}]}, "ground_state": {"method": "r²SCAN+U+rVV10", "program": "dft", "energy_above_hull_meV_per_atom": 37, "magnetic_order": "antiferromagnetic", "kind_of_order_is_decided_in_this_method": false}, "notes_on_the_results": {"notes": ["Light that passes straight through the layers has indices of 1.633 and 1.686, which differ by 0.053.", "The remaining notes are on the crystal's structure and ground state.", "The crystal's relaxation began in space group C2/m with 11 atoms in the primitive cell, and didn't keep that symmetry.", "The magnetic order is undecided, since the lowest states are too close to rank with confidence.", "The gap depends on the order: in r²SCAN+U+rVV10 and on the same k-points, another state, with a net moment of 2.0 μB per formula unit, has a gap that is 0.14 eV narrower.", "The gap in r²SCAN+U+rVV10 may be too narrow, but a U on Mo or W can also open a gap in a crystal that is really a metal."]}, "run_times": {"this_property": ["HSE06 single point (22 atoms, 18 k-points, spin-polarised): 5.7 min on 16 vCPUs (AMD EPYC).", "HSE06 DFPT permittivity and Born charges with their ground state (22 atoms, 18 k-points, further k-points of its own for the field's response, spin-polarised): 6.1 min on 32 vCPUs (AMD EPYC).", "Together these used 4.8 vCPU-hours."]}}